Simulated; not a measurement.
{"formula": "Ba2Sr3Al6", "space_group": "P-6m2", "property": "magnetic ground state among collinear orders", "method": {"name": "r²SCAN", "program": "dft", "known_error": "On metals with no moment on V to Ni or in an f shell in our tests, it told rightly whether a magnet has a net moment or is an antiferromagnet in 4 of 7, gave moments to 7 of 18 that have no magnetic order, and made weak magnets' moments several times too large. Its competing phases and elements may have used one too. Put on one zero, their energies agreed within 0.13 meV per atom in nine of ten, but about one magnetic run in fifty ended in another state."}, "notes": ["The moments are spins alone, and a site's is that within a sphere whose radius is about 0.4 of its atom's shortest bond.", "A label such as Al1 counts that element's sites, in the structure's order."], "caution": "Some of these results are doubtful; see the notes after them.", "values": {"magnetic_order": "ferromagnetic", "kind_of_order_is_decided_in_this_method": false, "net_moment_μB_per_formula_unit": 0.18, "magnetisation_T": 0.006, "site_moments_μB": {"Al1": 0.06}, "spin_polarisation_at_fermi_level_percent": -12, "list_of_orders": [{"order": "parallel spins", "energy_meV_per_magnetic_atom": 0}, {"order": "no moments", "energy_meV_per_magnetic_atom": 4.4}]}, "structure": {"cell": {"a": 5.918, "c": 10.997}, "sites": [["Ba", "2g", 0, 0, 0.1961], ["Sr", "1c", "1/3", "2/3", 0], ["Sr", "2i", "2/3", "1/3", 0.3289], ["Al", "1e", "2/3", "1/3", 0], ["Al", "2h", "1/3", "2/3", 0.3143], ["Al", "3k", 0.1595, 0.8405, 0.5]], "relaxed_in": "r²SCAN", "starting_structure": "a calculated one from the Open Quantum Materials Database"}, "ground_state": {"method": "r²SCAN", "program": "dft", "energy_above_hull_meV_per_atom": 17}, "notes_on_the_results": {"notes": ["By their coarse meshes of k-points, the list's energies can be several meV off.", "The polarisation is averaged over about 0.1 eV, and is negative since it favours the minority spin.", "The magnetic order is undecided, since the lowest states are too close to rank with confidence. The values are for one of them. DFT often gives a metal weak moments that the real one lacks, so this one's may not be real.", "No state is clearly lower than this one, of those found from five collinear starts. The list's distances and energies, per magnetic atom, are from rougher runs with fewer k-points, on the structure relaxed from parallel spins. With the full k-points, and relaxed only where that promised a gain, the best other state lies 0.4 meV per magnetic atom higher. One rougher run, whose opposed spins are slight within the atomic spheres, ended 3.4 meV per magnetic atom above parallel spins, and isn't counted among the other states. The atoms that count as magnetic here are 1/6 of the Al."]}}